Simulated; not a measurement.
{"formula": "SnGeO3", "space_group": "R-3", "property": "spin–orbit splittings at the band edges", "method": {"name": "r²SCAN with spin–orbit coupling", "program": "dft", "known_error": "In our tests on 11 semiconductors with no atom heavier than tellurium, r²SCAN's split-off energies were typically 5% under the measured ones (in Carrier and Wei, arXiv:cond-mat/0403409), while its gaps are usually too narrow, and its spin splittings have had only one test against measurement (Sakano et al., arXiv:1205.3005)."}, "notes": ["The bands, and so the gap, were made self-consistent with spin–orbit coupling, with no atom moved.", "The crystal has an inversion, which with time reversal keeps every level twofold, so no band's spins are split.", "Coordinates of k are in the reciprocal axes of the conventional cell.", "The remaining notes are on the crystal's structure and ground state.", "The gap in r²SCAN is typically 20 to 30% too narrow, by our tests."], "caution": "The crystal's structure or ground state is in some doubt; see the notes after the results.", "values": {"r²SCAN_gap_without_the_coupling_eV": 2.22, "r²SCAN_gap_with_the_coupling_eV": 2.21, "valence_top_at": "zone-boundary point k = (0, 1, 0.5)", "conduction_bottom_at": "near k = (0.02, 0, 0.45)", "valence_spin_splitting_meV": 0, "valence_spin_splitting_coefficient_α_eV_Å": 0, "conduction_spin_splitting_meV": 0, "conduction_spin_splitting_coefficient_α_eV_Å": 0}, "structure": {"cell": {"a": 15.534, "c": 7.192}, "sites": [["Sn", "18f", 0.0308, 0.2475, 0.4791], ["Ge", "18f", 0.0372, 0.2202, 0.9798], ["O", "18f", 0.0056, 0.7443, 0.215], ["O", "18f", 0.0161, 0.4462, 0.8039], ["O", "18f", 0.0621, 0.8794, 0.9003]], "relaxed_in": "r²SCAN", "starting_structure": "a calculated one from the Alexandria database"}, "ground_state": {"method": "r²SCAN", "program": "dft", "energy_above_hull_meV_per_atom": 62, "magnetic_order": "none"}, "notes_on_the_results": {"notes": ["Without the coupling, neither edge is a threefold level that lies clear of the other bands, so no split-off energy is given.", "The remaining notes are on the crystal's structure and ground state.", "Another structure of this formula, one from OQMD in space group R-3 too but with its atoms arranged differently, lies 61 meV per atom below the crystal."]}, "run_times": {"this_property": ["r²SCAN+SOC single point with band energies (30 atoms, 28 k-points, with a search for the band edges over many further k-points): 40 s on 16 vCPUs (AMD EPYC)."]}}